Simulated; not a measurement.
{"subject": "Diffusion of one Al adatom on Al(111) with Zr in a quarter of its top layer", "series": ["Adatoms on Al(111) with Zr in a quarter of its top layer, in which the adatom changes", "Al adatoms on Al(111), with a solute in a quarter of its top layer, in which the solute changes"], "substrate": "The cell has Al₆₀Zr₄ and one adatom, in 11.28 × 11.28 Å at 60°, and is 22.4 Å high. It was cut from the fcc crystal (a = 3.990 Å in r²SCAN+rVV10), with close-packed rows along x, and its lowest 32 atoms are held. The added element's arrangement is a chosen model, p(2×2), and wasn't compared with others, such as mixed, clustered or misfitted ones. The clean slab was relaxed in each semilocal method, also from one random shake, which found nothing lower by over 0.02 eV. No other reconstruction was tried, whatever the real face does.", "method": {"r²SCAN+rVV10": "Plane-wave PAW in the DFT code, with a cutoff of 450 eV (the middle of a smooth one), 3 × 3 k-points centred on Γ, Gaussian smearing of 0.15 eV extrapolated to zero, and a dipole correction. Sites and saddles were run without spin, unless a test of each found a lower magnetic state. Each site and saddle is converged to 0.03 eV/Å on DFT's own forces, and each saddle's DFT curvature along its path is negative or nearly zero, unless a doubt says otherwise. Forces had an SCF tolerance of 1e-6 eV an atom, which is looser than the default. Each energy had the default, and the program's search for lower electronic states.", "PBEsol": "Converged in the same way at its own lattice constant (+0.6%), with a cutoff of 420 eV. Its points began at r²SCAN+rVV10's, and it had no search of its own for other sites or paths.", "RPBE": "Converged in the same way at its own lattice constant (+1.9%), with a cutoff of 420 eV. Its points began at r²SCAN+rVV10's, and it had no search of its own for other sites or paths.", "search": "The learned potential PET-MAD-S v1.6.0 and then PET-OMAD-S v1.0.0, corrected to this case's 22 r²SCAN+rVV10 points, proposed the structures. From 9 unlike places it found 2 sites and traced 1 path between sites, and 5 exchanges with one surface atom, of which DFT followed the lowest if it came within about 0.6 eV of the hops. Every energy here is DFT's, but which sites a saddle joins, and the stability of each point in other directions, rest on that corrected potential. An exchange that DFT didn't follow can still end far below the adatom's lowest site.", "left_out": "The energies have no zero-point or thermal part, and no spin–orbit coupling. The cell is neutral, and the surface has no defects but those named."}, "known_errors": ["No measurement on a strained, capped, alloyed or partly covered metal was compared. Against 87 measured barriers on flat faces, mostly of metals, r²SCAN+rVV10's median error is 26% (0.08 eV), more often too high than too low, which misses our mark of 20%. Between cases that share an adatom or a substrate and differ by over 0.1 eV, it has the right order in 169 of 186 pairs, with a mean error of 47% of the mean difference. The measurements have errors too, and those of different laboratories sometimes differ severalfold. On the 67 that all three have, the median errors are 25% in r²SCAN+rVV10, 26% in PBEsol and 19% in RPBE.", "Against 26 measured adsorption energies of metal atoms, nearly all on metals, r²SCAN+rVV10's median error is 26% (0.53 eV; always guessing the measured median gives 15%), and it binds too strongly in 21. That misses our mark of 10%.", "A harder search from other starts, begun on another potential, was made for 24 random cases of this sort. It changed none of 31 barriers by over 0.03 eV, and 2 more had a value in only one of the searches. Rearranged structures are only met by chance, and it met one over 0.1 eV below the usual search's lowest in 1 of those cases. In one its lowest site was 1.6 eV (20%) higher.", "In 15 random cases on flat metals, two more layers with a finer k-mesh and more vacuum changed barriers by a mean of 0.01 eV (2% of their mean size) and at most 0.03 eV, and adsorption energies by a mean of 0.04 eV (1% or less of their mean size) and at most 0.14 eV. In 1 case the larger cell gave no barrier. In one more the two cells' lowest sites were unlike structures, 2.8 eV apart.", "In 11 random cases on flat metals, a wider cell changed barriers by a mean of 0.01 eV (3% of their mean size) and at most 0.07 eV, and adsorption energies by a mean of 0.04 eV (1% of their mean size) and at most 0.11 eV. In one more the two cells' lowest sites were unlike structures, 1.1 eV apart."], "meanings": "An adsorption energy is from the clean slab and the free atom, and is negative where the atom binds. A barrier for hopping is the highest saddle on the lowest route that was found from the adatom's lowest site to a copy of it, less that site's energy. A structure counts as rearranged, and not as a site, if an atom of the slab has left its place, or if the adatom lies over 2 Å below where it would touch the slab from above (by covalent radii).", "energies_eV": {"barrier for hopping, in the easiest direction": {"r²SCAN+rVV10": 0.216, "PBEsol": 0.148, "RPBE": 0.193}, "adsorption energy": {"r²SCAN+rVV10": -2.789, "PBEsol": -2.859, "RPBE": -2.34}}, "agreement_between_methods": ["The barrier for hopping spans 0.068 eV among these 3 methods, or 37% of their mean size.", "The adsorption energy spans 0.519 eV among these 3 methods, or 19% of their mean size.", "They agree on the sign of each energy that more than one of them gives."], "rates_per_second": {"about": "At 25, 100, 250 and 400 °C, for crossing one copy of that saddle from the site that its barrier counts from, by transition-state theory with no tunnelling or recrossing. Every method takes r²SCAN+rVV10's prefactors, which treat the adatom alone, on a held slab, as a quantum harmonic oscillator. The prefactors haven't been checked against measurements, and an error of 0.1 eV in a barrier changes a rate 49-fold at 25 °C and 5.6-fold at 400 °C.", "hopping, in the easiest direction": {"prefactor": "4.8e12, 4.8e12, 4.8e12, 4.8e12 (from vibrations of 4.0, 4.0 and 6.8 THz at the site, and 3.3 and 7.0 THz across the saddle)", "note": "The barrier is under 3 kT from 400 °C in PBEsol. The motion is then no longer by separate hops, and the rate is only a scale.", "r²SCAN+rVV10": "1.1e9, 5.8e9, 4.0e10, 1.2e11", "PBEsol": "1.5e10, 4.8e10, 1.8e11, 3.7e11", "RPBE": "2.6e9, 1.2e10, 6.6e10, 1.7e11", "fastest_over_slowest": "14, 8.3, 4.5, 3.2"}}, "routes_in_r²SCAN+rVV10": {"barrier for hopping, in the easiest direction": "Routes of this height span the whole plane. On the corrected potential one of them has 2 moves, of 3.2 and 3.2 Å, and advances by (-5.6, 0.0) Å."}, "sites_and_saddles_in_r²SCAN+rVV10": {"lowest site": {"place": "an fcc hollow (above no atom of the second layer)", "nearest_neighbours_A": "3 Al at 2.66, 2 Zr at 3.89, 1 Zr at 3.90", "height_over_the_clean_slab's_outermost_atom_A": 1.87, "most_displaced_atom_of_the_slab": "Al, by 0.20 Å", "adatom's_Hirshfeld_moment_muB": 0.0, "change_in_the_work_function_eV": -0.01, "atoms_around_the_adatom_A": "Al 0.00 0.00 0.00; Al 1.47 -0.85 -2.05; Al -1.49 -0.85 -2.04; Al -0.01 1.71 -2.04; Zr 2.81 1.63 -2.14; Zr -0.01 -3.25 -2.14; Zr -2.83 1.63 -2.14"}, "saddle of the hop": {"energy_over_the_lowest_site_eV": 0.216, "place": "0.5 Å from a bridge", "nearest_neighbours_A": "1 Al at 2.55, 1 Zr at 2.90", "height_over_the_clean_slab's_outermost_atom_A": 1.9, "most_displaced_atom_of_the_slab": "Al, by 0.48 Å", "adatom's_Hirshfeld_moment_muB": 0.0, "change_in_the_work_function_eV": 0.04, "adatom's_rough_share_of_the_motion_along_the_path": 0.93, "atoms_around_the_adatom_A": "Al 0.00 0.00 0.00; Al 0.39 0.87 -2.37; Zr -1.04 -1.62 -2.17; Al 1.79 -1.63 -1.89; Al -2.42 0.81 -1.77; Al 3.20 0.79 -1.90; Al -1.03 3.24 -1.83"}, "other site 1": {"energy_over_the_lowest_site_eV": 0.053, "place": "an hcp hollow (above an atom of the second layer)", "nearest_neighbours_A": "3 Al at 2.66, 1 Zr at 3.84, 1 Zr at 3.85, 1 Zr at 3.86", "height_over_the_clean_slab's_outermost_atom_A": 1.79, "most_displaced_atom_of_the_slab": "Al, by 0.25 Å", "adatom's_Hirshfeld_moment_muB": 0.0, "change_in_the_work_function_eV": 0.01, "atoms_around_the_adatom_A": "Al 0.00 0.00 0.00; Al -1.49 0.86 -2.03; Al 1.51 0.86 -2.02; Al 0.01 -1.74 -2.02; Zr 0.01 3.24 -2.06; Zr -2.81 -1.63 -2.06; Zr 2.83 -1.64 -2.06"}}, "clean_surface": {"work_function_eV": {"r²SCAN+rVV10": 4.25, "PBEsol": 4.19, "RPBE": 3.99}, "top_layer's_d_band_centre_from_the_Fermi_level_eV": {"r²SCAN+rVV10": {"Zr": 1.21}}}, "free_atom": {"moment_muB": {"r²SCAN+rVV10": 1.0, "PBEsol": 1.0, "RPBE": 1.0}}, "run_times": ["r²SCAN+rVV10 relaxation of a bulk metal in the DFT code (1 atoms): 7 s on 8 vCPUs (AMD EPYC).", "r²SCAN+rVV10 relaxation of a clean slab (64 atoms): 116 s on 16 vCPUs (AMD EPYC).", "search for sites and paths on the learned potential PET-MAD-S v1.6.0 (65 atoms): 284 s on 8 vCPUs (AMD EPYC).", "r²SCAN+rVV10 single points that steer the search in the DFT code, 4 runs (65 atoms): 31 to 91 s each on 16 vCPUs (AMD EPYC, AMD EPYC 9755, Intel Xeon).", "search for sites and paths on the learned potential PET-OMAD-S v1.0.0, corrected to the DFT points so far, 3 runs (65 atoms): 96 to 476 s each on 8 vCPUs (AMD EPYC, Intel Xeon).", "r²SCAN+rVV10 points that settle a minimum, and its search for lower states, in the DFT code, 3 runs (65 atoms): 160 to 489 s each on 16 vCPUs (AMD EPYC, Intel Xeon).", "r²SCAN+rVV10 points that settle a saddle, and its search for lower states, in the DFT code (65 atoms): 198 s on 16 vCPUs (AMD EPYC).", "r²SCAN+rVV10 single point of a clean slab, with the search for lower states, in the DFT code (64 atoms): 241 s on 16 vCPUs (AMD EPYC 9755).", "r²SCAN+rVV10 states of a free atom in the DFT code (1 atoms): 222 s on 8 vCPUs (AMD EPYC).", "r²SCAN+rVV10 single points for the adatom's vibrations in the DFT code, 2 runs (65 atoms): 111 to 138 s each on 16 vCPUs (AMD EPYC 9755).", "PBEsol relaxation of a bulk metal in the DFT code (1 atoms): 5 s on 8 vCPUs (AMD EPYC).", "PBEsol relaxation of a clean slab, 2 runs (64 atoms): 22 to 112 s each on 16 vCPUs (AMD EPYC 9755, Intel Xeon).", "PBEsol single point of a clean slab, with the search for lower states, in the DFT code (64 atoms): 100 s on 16 vCPUs (Intel Xeon).", "PBEsol states of a free atom in the DFT code (1 atoms): 65 s on 8 vCPUs (AMD EPYC).", "PBEsol points that settle a minimum, and its search for lower states, in the DFT code, 2 runs (65 atoms): 118 to 158 s each on 16 vCPUs (Intel Xeon).", "PBEsol points that settle a saddle, and its search for lower states, in the DFT code (65 atoms): 200 s on 16 vCPUs (Intel Xeon).", "RPBE relaxation of a bulk metal in the DFT code (1 atoms): 6 s on 8 vCPUs (AMD EPYC).", "RPBE relaxation of a clean slab, 2 runs (64 atoms): 22 to 154 s each on 16 vCPUs (Intel Xeon, Intel Xeon 6975P-C).", "RPBE single point of a clean slab, with the search for lower states, in the DFT code (64 atoms): 187 s on 16 vCPUs (AMD EPYC 9755).", "RPBE states of a free atom in the DFT code (1 atoms): 41 s on 8 vCPUs (AMD EPYC).", "RPBE points that settle a minimum, and its search for lower states, in the DFT code, 2 runs (65 atoms): 108 to 109 s each on 16 vCPUs (Intel Xeon).", "RPBE points that settle a saddle, and its search for lower states, in the DFT code (65 atoms): 152 s on 16 vCPUs (Intel Xeon)."]}